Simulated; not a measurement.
{"material": "amorphous SiO₂/largely crystalline HfO₂ with an oxide layer of 50% Ac and 50% Ce, at 3.6×10¹⁴ cations/cm²", "family": "thinner and thicker dipole layers between amorphous silica and largely crystalline hafnia", "design": {"dopant": "Ce", "codopant": "Ac", "share": 50, "cations": 4}, "added_cations_1e14_per_cm2": {"Ac": 1.81, "Ce": 1.81}, "method": "Learned potentials made this structure. NEP89 quenched the two films, and PET-MAD relaxed them, and then, with every mass set to 25 u, melted the middle of the stack at 5000 K, held it at 3200 K for 4.5 ps, cooled it to 1400 K in 9 ps and then to 100 K, and relaxed it. r²SCAN at 500 eV (PAW, Γ point, dipole correction) then relaxed it for up to 12 steps, towards 0.12 eV/Å. Atoms tagged 0 stayed where the potentials put them, and those tagged 2 moved as one body. The undoped stacks' and crystalline oxides' values were calculated beforehand in the DFT code, with the same PAW files. A threshold shift is the vacuum step of a blank, which is the same stack with a layer of HfO₂, less this stack's. The blank's layer has as many cations as this one. What HSE06 adds to the blank is taken from a blank with eight. No cell was tested for whether bonds still join the silica to the hafnia.", "check_against_measurements": "At this dose the method failed its check. With La, Al and Y, mean shifts from the blank were 0.165 V off, where predicting no shift gives 0.166, though the three came out in the measured order. From the stack with no layer, which wasn't the check's zero, they were 0.05 V off. The measured values were interpolated or scaled from other doses, and the other elements and quantities are unchecked at this one. No measured shift was compared for Ac. No measured shift was compared for Ce.", "limits": "There is no silicon channel, gate metal or fixed charge, and the layer was put at the interface by hand. The potentials have no explicit long-range electrostatics. PET-MAD's energies favour large dipoles more than r²SCAN's do, so it probably exaggerates differences between layers. The slab's free faces can set its gap. The melt's height is fixed by an assumed volume for each oxide, which the added thickness mostly repeats.", "note": "This is one small glass. Its step scatters from glass to glass by 0.6 to 1.2 V, depending on the layer, so only the mean of many is a prediction. A state's shares are as the DFT code divides it among the atoms, and another division would give other shares.", "zero_of_the_shifts": "The blank only adds HfO₂ to HfO₂, which should shift nothing, yet its vacuum step lies 0.21 ± 0.05 V from that of the stack with no layer, for an unknown cause. So the zero of these shifts is unsure by about that much, and those from the blank were mostly more negative than the measured ones.", "threshold_shift_of_all_cells_V": {"mean": -0.385, "standard_error": 0.079, "cells": 124, "mean_from_the_stack_with_no_layer": -0.179}, "r2SCAN": {"vacuum_step_hafnia_less_silica_eV": -1.25, "slab_gap_eV": 1.657, "highest_filled_state_shares": {"Si": 0.02, "O": 0.94, "Hf": 0.01, "Ce": 0.01, "Ac": 0.02}, "lowest_empty_state_shares": {"Si": 0.0, "O": 0.03, "Hf": 0.0, "Ce": 0.97, "Ac": 0.0}, "threshold_shift_V": -0.096, "largest_force_left_eV_per_angstrom": 0.206, "dopants": {"Ac": {"effective_coordination_number": 5.8, "oxygen_bond_angstrom": 2.604, "share_of_its_oxygens_on_Si": 0.54, "share_of_its_oxygens_on_Hf": 0.69}, "Ce": {"effective_coordination_number": 4.07, "oxygen_bond_angstrom": 2.15, "share_of_its_oxygens_on_Si": 0.89, "share_of_its_oxygens_on_Hf": 0.33}}, "Si_O_Si_bridges": 38, "oxygens_on_one_Si": 20, "O_O_bonds": 0}, "structure_from_the_learned_potentials": {"cell_angstrom": [10.5, 10.5, 28.0], "elements": "Si O Si O O Si Si O Si O O O O Si O Si O O O O Si O Si O O Si Si Si O O O O Si O O Si O O O Si O O O Si O Si O O O O O O O Si Si O O O O O O O Si Si Si O Si O O Si O O Hf Hf Hf Hf Hf O O O Hf Hf O Hf Hf O O O O O O Hf O O O O O O Hf Hf O Hf O O O O O O Hf O O O Hf O Hf O Hf Hf O O O O O Hf O Hf O O O O O Hf Hf O Hf Hf O O O O O O O O Ce O O O Ce Ac O O O O Ac", "tags": "11110010100100000000010111100001010100101010001010110011000111111111001122212222211122112112121211111212111212122212112122121212122112212111212211111111111", "positions_angstrom": [[7.883, 5.118, 8.851], [5.819, 2.503, 11.739], [0.603, 0.236, 13.457], [1.935, 9.764, 13.278], [0.617, 8.298, 5.684], [5.634, 7.336, 8.365], [6.3, 2.142, 13.28], [6.863, 6.361, 8.814], [3.016, 9.416, 14.492], [8.092, 10.269, 7.76], [0.619, 5.64, 5.82], [4.915, 7.911, 9.679], [3.835, 1.949, 5.194], [0.667, 4.243, 6.65], [4.625, 6.351, 7.539], [8.202, 0.136, 6.166], [4.425, 3.103, 7.435], [7.179, 9.641, 5.354], [0.771, 4.534, 8.248], [8.822, 2.155, 8.394], [4.677, 1.736, 8.274], [7.443, 4.324, 10.18], [8.435, 2.931, 7.028], [2.306, 8.67, 9.511], [9.234, 3.058, 16.837], [2.264, 6.11, 11.72], [3.135, 0.953, 10.702], [1.352, 7.004, 6.28], [7.817, 1.752, 6.043], [5.42, 7.312, 5.192], [9.778, 3.491, 6.328], [10.262, 9.329, 10.158], [3.579, 0.453, 5.837], [1.137, 6.286, 17.102], [2.006, 3.444, 6.217], [3.614, 8.536, 10.442], [9.753, 10.49, 5.686], [1.272, 7.04, 7.913], [1.739, 0.63, 9.921], [5.799, 8.831, 5.759], [3.956, 10.047, 10.922], [2.869, 7.014, 5.731], [2.931, 1.746, 12.07], [7.788, 0.97, 8.809], [6.238, 1.427, 8.598], [0.658, 9.84, 6.182], [8.477, 9.236, 12.286], [2.009, 0.063, 5.627], [9.355, 5.88, 8.943], [0.725, 9.852, 7.791], [10.296, 0.563, 12.071], [6.671, 0.614, 13.488], [3.978, 0.544, 7.415], [3.627, 3.347, 6.04], [9.261, 10.126, 11.197], [8.925, 5.511, 13.777], [5.976, 8.555, 7.352], [4.214, 4.76, 5.441], [7.401, 4.099, 7.551], [1.464, 6.292, 13.089], [8.184, 0.479, 10.297], [3.965, 1.959, 9.704], [8.298, 1.705, 16.984], [0.52, 5.956, 8.954], [7.567, 4.695, 13.896], [3.256, 7.428, 11.56], [1.11, 9.748, 9.347], [3.369, 4.884, 11.888], [4.566, 9.791, 5.276], [4.319, 6.324, 5.936], [10.115, 9.795, 14.355], [1.246, 6.018, 10.402], [6.725, 4.496, 21.276], [9.313, 2.743, 22.374], [4.062, 9.746, 22.367], [2.503, 4.655, 17.257], [9.315, 9.743, 22.372], [8.166, 0.997, 22.8], [5.316, 6.244, 20.791], [2.594, 6.245, 20.987], [1.479, 4.496, 21.278], [5.044, 6.247, 18.686], [6.513, 4.537, 19.043], [10.496, 2.91, 18.588], [9.312, 6.242, 22.374], [5.356, 4.499, 22.751], [6.513, 7.941, 19.161], [3.689, 6.448, 17.037], [0.106, 7.998, 22.74], [3.94, 7.9, 19.022], [7.61, 3.105, 13.501], [1.479, 7.997, 21.271], [0.975, 9.773, 17.149], [8.164, 4.496, 22.802], [3.436, 9.919, 17.833], [0.105, 4.492, 22.748], [6.92, 2.561, 17.332], [1.175, 1.079, 19.086], [2.458, 8.099, 17.551], [2.352, 0.942, 17.1], [3.935, 2.031, 17.556], [6.728, 7.991, 21.272], [6.328, 6.334, 17.128], [2.592, 2.748, 20.99], [6.112, 0.914, 19.203], [1.238, 4.56, 19.072], [2.329, 8.258, 15.476], [0.067, 2.738, 20.792], [5.364, 2.73, 18.66], [7.846, 6.242, 20.98], [6.21, 9.364, 17.01], [5.313, 2.754, 20.791], [6.729, 0.996, 21.272], [2.592, 9.747, 20.979], [10.323, 9.889, 18.712], [5.355, 0.998, 22.739], [8.075, 9.909, 14.202], [5.236, 9.599, 18.683], [8.166, 7.989, 22.8], [4.017, 4.448, 18.589], [7.841, 2.748, 20.986], [2.915, 8.0, 22.798], [9.112, 1.063, 18.314], [4.062, 2.748, 22.377], [9.227, 4.546, 18.868], [1.476, 0.996, 21.273], [7.002, 4.714, 15.42], [2.915, 0.994, 22.798], [1.124, 8.01, 19.137], [0.064, 9.747, 20.787], [5.356, 7.996, 22.743], [7.548, 7.935, 17.168], [7.747, 4.613, 17.294], [2.915, 4.499, 22.808], [4.064, 6.247, 22.376], [10.272, 6.302, 18.615], [5.315, 9.742, 20.784], [9.159, 8.277, 18.41], [4.38, 8.681, 14.094], [8.226, 0.646, 15.833], [0.071, 6.241, 20.794], [6.279, 5.337, 13.0], [0.106, 0.991, 22.746], [7.838, 9.743, 20.99], [2.895, 2.648, 13.97], [7.964, 8.189, 15.195], [8.976, 6.225, 16.969], [0.988, 1.657, 14.14], [5.505, 4.386, 11.112], [10.396, 7.085, 14.644], [1.411, 2.844, 17.095], [5.001, 2.636, 14.152], [3.013, 4.485, 15.32], [3.078, 0.394, 15.277], [4.598, 6.4, 14.666]]}, "structure_after_r2SCAN": {"cell_angstrom": [10.5, 10.5, 28.0], "elements": "Si O Si O O Si Si O Si O O O O Si O Si O O O O Si O Si O O Si Si Si O O O O Si O O Si O O O Si O O O Si O Si O O O O O O O Si Si O O O O O O O Si Si Si O Si O O Si O O Hf Hf Hf Hf Hf O O O Hf Hf O Hf Hf O O O O O O Hf O O O O O O Hf Hf O Hf O O O O O O Hf O O O Hf O Hf O Hf Hf O O O O O Hf O Hf O O O O O Hf Hf O Hf Hf O O O O O O O O Ce O O O Ce Ac O O O O Ac", "tags": "11110010100100000000010111100001010100101010001010110011000111111111001122212222211122112112121211111212111212122212112122121212122112212111212211111111111", "positions_angstrom": [[7.877, 5.111, 8.841], [5.6, 2.481, 11.577], [0.35, 0.012, 13.596], [1.703, 9.664, 13.19], [0.617, 8.298, 5.684], [5.634, 7.336, 8.365], [6.178, 1.991, 13.026], [6.863, 6.361, 8.814], [2.837, 9.262, 14.347], [8.092, 10.269, 7.76], [0.619, 5.64, 5.82], [4.91, 7.937, 9.669], [3.835, 1.949, 5.194], [0.667, 4.243, 6.65], [4.625, 6.351, 7.539], [8.202, 0.136, 6.166], [4.425, 3.103, 7.435], [7.179, 9.641, 5.354], [0.771, 4.534, 8.248], [8.822, 2.155, 8.394], [4.677, 1.736, 8.274], [7.426, 4.297, 10.149], [8.435, 2.931, 7.028], [2.336, 8.738, 9.429], [8.616, 2.95, 16.556], [2.218, 6.139, 11.612], [3.072, 0.997, 10.691], [1.352, 7.004, 6.28], [7.817, 1.752, 6.043], [5.42, 7.312, 5.192], [9.778, 3.491, 6.328], [10.291, 9.361, 10.192], [3.579, 0.453, 5.837], [0.586, 6.164, 16.812], [2.006, 3.444, 6.217], [3.603, 8.585, 10.409], [9.753, 10.49, 5.686], [1.272, 7.04, 7.913], [1.683, 0.683, 9.909], [5.799, 8.831, 5.759], [3.907, 10.099, 10.925], [2.869, 7.014, 5.731], [2.788, 1.785, 12.05], [7.788, 0.97, 8.809], [6.238, 1.427, 8.598], [0.658, 9.84, 6.182], [8.384, 9.061, 12.105], [2.009, 0.063, 5.627], [9.327, 5.887, 8.875], [0.725, 9.852, 7.791], [10.083, 0.534, 12.242], [6.503, 0.443, 13.038], [3.978, 0.544, 7.415], [3.627, 3.347, 6.04], [9.208, 10.09, 11.191], [8.66, 5.348, 13.519], [5.976, 8.555, 7.352], [4.214, 4.76, 5.441], [7.401, 4.099, 7.551], [1.547, 6.19, 13.063], [8.182, 0.492, 10.292], [3.911, 1.979, 9.67], [7.684, 1.596, 16.687], [0.478, 5.968, 8.916], [7.302, 4.544, 13.628], [3.162, 7.487, 11.495], [1.105, 9.782, 9.34], [3.349, 4.944, 11.554], [4.566, 9.791, 5.276], [4.319, 6.324, 5.936], [9.793, 9.492, 14.302], [1.117, 6.091, 10.387], [6.045, 4.404, 20.985], [8.632, 2.651, 22.084], [3.382, 9.653, 22.076], [1.971, 4.458, 17.049], [8.635, 9.65, 22.081], [7.486, 0.904, 22.509], [4.636, 6.152, 20.501], [1.914, 6.153, 20.696], [0.798, 4.404, 20.988], [4.458, 6.142, 18.394], [5.876, 4.414, 18.731], [9.857, 2.804, 18.311], [8.632, 6.15, 22.083], [4.676, 4.406, 22.46], [5.885, 7.812, 18.867], [3.107, 6.267, 16.812], [-0.574, 7.906, 22.45], [3.348, 7.81, 18.737], [7.47, 2.945, 13.298], [0.799, 7.904, 20.98], [0.384, 9.639, 16.865], [7.484, 4.404, 22.512], [2.791, 9.897, 17.628], [-0.575, 4.399, 22.458], [6.292, 2.438, 17.021], [0.52, 0.976, 18.792], [1.904, 7.99, 17.319], [1.644, 0.821, 16.709], [3.228, 2.112, 17.102], [6.048, 7.899, 20.982], [5.74, 6.207, 16.806], [1.912, 2.656, 20.7], [5.413, 0.84, 18.905], [0.606, 4.477, 18.801], [2.026, 8.188, 15.3], [-0.613, 2.646, 20.502], [4.697, 2.634, 18.324], [7.166, 6.15, 20.69], [5.662, 9.3, 16.756], [4.633, 2.662, 20.5], [6.049, 0.904, 20.982], [1.911, 9.654, 20.688], [9.709, 9.787, 18.419], [4.675, 0.905, 22.449], [7.759, 9.717, 13.961], [4.612, 9.514, 18.38], [7.486, 7.896, 22.509], [3.386, 4.344, 18.457], [7.161, 2.655, 20.695], [2.235, 7.907, 22.507], [8.462, 0.946, 18.03], [3.382, 2.655, 22.086], [8.602, 4.447, 18.596], [0.796, 0.903, 20.982], [6.601, 4.63, 15.093], [2.235, 0.902, 22.507], [0.496, 7.91, 18.858], [-0.616, 9.655, 20.496], [4.676, 7.904, 22.453], [6.964, 7.827, 16.882], [7.178, 4.508, 17.024], [2.235, 4.407, 22.517], [3.384, 6.154, 22.086], [9.694, 6.193, 18.316], [4.634, 9.649, 20.493], [8.54, 8.194, 18.132], [4.171, 8.507, 13.931], [7.729, 0.539, 15.522], [-0.609, 6.149, 20.503], [6.048, 5.157, 12.684], [-0.574, 0.899, 22.456], [7.158, 9.651, 20.7], [2.922, 2.286, 14.104], [7.444, 8.044, 14.933], [8.398, 6.127, 16.721], [0.785, 1.193, 14.638], [5.353, 4.332, 10.808], [10.116, 6.9, 14.402], [0.754, 2.761, 16.87], [4.981, 2.387, 14.079], [2.68, 4.187, 15.147], [3.039, 0.195, 15.146], [4.238, 6.187, 14.424]]}, "run_times": ["melt and quench of 2 cells with the learned potential PET-MAD, 64 runs (155 atoms): 1,849 to 4,348 s each on 4 vCPUs (AMD EPYC, Intel Xeon).", "r²SCAN relaxation, 128 runs (155 atoms): 403 to 8,822 s each on 16 vCPUs (AMD EPYC, Intel Xeon).", "HSE06 single point, 4 runs (155 atoms): 722 to 1,228 s each on 16 vCPUs (AMD EPYC, Intel Xeon)."]}